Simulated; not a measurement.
{"formula": "BaSrAgAu", "space_group": "Amm2", "property": "Bader charges", "method": {"name": "r²SCAN, with Bader's analysis of the density", "program": "our DFT code", "known_error": "In our tests on over 100 crystals, our DFT code's and VASP's mean charges of an element differed by 0.01 e in the median, and by about 0.3 e at most, in perchlorates, where our DFT code's match a calculation with all the electrons."}, "notes": ["A Bader charge is not an oxidation state: in a salt it's usually smaller, and in an alloy it also counts how the atoms share the space.", "Our own script averages the atoms' charges, and gives any maximum of the density on a bond between two like atoms of a non-metal or metalloid to those atoms.", "Electrons between the atoms, as in an electride, count as an atom's unless the density has a maximum there.", "The values leave out spin–orbit coupling."], "values": {"mean_charges_e": {"Ba": 1.15, "Sr": 1.32, "Ag": -1.04, "Au": -1.43}, "mean_basin_volumes_Å3": {"Ba": 31.0, "Sr": 23.3, "Ag": 36.1, "Au": 40.4}}, "structure": {"cell": {"a": 4.831, "b": 4.491, "c": 12.062}, "sites": [["Ba", "2a", 0, 0, 0], ["Sr", "2b", 0.5, 0, 0.2767], ["Ag", "2b", 0.5, 0, 0.5752], ["Au", "2a", 0, 0, 0.7159]], "relaxed_in": "r²SCAN", "starting_structure": "a calculated one from the Alexandria database"}, "ground_state": {"method": "r²SCAN", "program": "our DFT code", "energy_above_hull_meV_per_atom": 15, "magnetic_order": "none"}, "run_times": {"this_property": ["Our DFT code, r²SCAN single point with Bader charges (4 atoms, 1,600 k-points): 49 s on 4 vCPUs (AMD EPYC)."]}}